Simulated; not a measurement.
{"formula": "ZrO2", "crystal": "monoclinic ZrO2", "space_group": "P2_1/c", "property": "how much a point defect lowers the lattice thermal conductivity", "of": {"defect": "a vacancy on O's site", "site": "4e (0.4302, 0.1654, 0.6567)", "charge": 2, "unpaired_electrons": 0, "masses_amu": {"O": 16.0}, "1e20_per_cm3_as_percent_of_the_atoms": 0.12}, "series": ["Defects on O's site in monoclinic ZrO2, at a charge of +2, as scatterers of heat", "A vacancy on O's site in monoclinic ZrO2, at 4e (0.4302, 0.1654, 0.6567), at each charge, as a scatterer of heat", "A vacancy on O's site in different crystals, at a charge of +2, as a scatterer of heat"], "method": {"programs": "VASP 6.6.1 for the forces, phono3py 4.13 for three-phonon scattering and the Boltzmann equation, FourPhonon 1.3 for four-phonon scattering, and our own scripts for the sum over the three lowest branches, isotope scattering (by Tamura's formula), relaxations, force constants and T-matrix", "steps": ["The defect was relaxed in r²SCAN from only 3 starting structures, which ended within 0.01 eV of each other, and the lowest was kept, so a lower structure may have been missed. Its charge and spin were chosen to give a closed shell, and we haven't checked that this charge is the stable one at any Fermi level.", "It was relaxed in r²SCAN in supercells of 72 and 144 sites, and from r²SCAN's structure in HSE06 and in PBEsol in 72, each at that method's own lattice constants, in a uniform background charge. Its distances and stretching constants are given for the large supercell in r²SCAN, and for the small one in the other two.", "In each of those, force constants were calculated for the first neighbours of the vacant site, and for any far-moved or spin-bearing atoms and their neighbours, by moves of ±0.02 Å, with symmetry used for equivalent atoms. In r²SCAN's small supercell that was done for the nearest 18 atoms, out to about the second neighbours, and every method takes the outer ones' part from there. HSE06 and PBEsol take the change from the small supercell to the large one from r²SCAN. Further out, to about 9 Å, the change in the force constants comes from the defect's strain and the pure crystal's third-order constants.", "Each phonon's rate of scattering is the T-matrix's, which holds to all orders for one defect in an endless crystal (after Mingo and others, 2010). It's averaged over the defect's orientations, multiplied by the concentration, and added to the phonon's other rates. A rate that is given for a frequency is a weighted mean over the phonons within about 12% of it, each scaled to it as the fourth power (or within about 20% and as the square, for the pure crystal's). So near a sharp resonance it can be far from the rate at that very frequency. Mass and bonds interfere, so their separate parts don't add up to the whole. A resonance here is a frequency at which one scattering channel's phase shift rises through an odd multiple of π/2, where that channel scatters as strongly as it can. It may be sharp or very broad, and is counted only if the shift goes on by at least 0.1π before it falls back. The shifts are found with the crystal's spectrum smoothed over about 0.2% of its highest frequency, so a resonance that needs a sharper feature of that spectrum, such as a flat band's edge, isn't counted. In 200 tests on coarser grids of frequencies and wavevectors, 96% gave the same result within 3%. In the others the lowest resonance moved by up to 60%, or was found on only one grid.", "The pure crystal was relaxed in each method, at 0 K and with no thermal expansion. HSE06's was relaxed in r²SCAN with the hybrid's change in the forces and stress added, as found in a supercell of 72 atoms.", "Its harmonic force constants come from moving each atom by ±0.02 Å, in r²SCAN in a supercell of 144 atoms. HSE06's and PBEsol's are those, plus the method's own difference from r²SCAN in 72 atoms. Each supercell has one k-point, away from Γ, and a cutoff of 420 eV. The dipoles' long-range part has VASP's Born charges in PBEsol, and the electronic permittivity in r²SCAN from our DFT code. It's multiplied by 1.04 in HSE06 and 0.92 in PBEsol, as fitted to their distant force constants.", "Its third- and fourth-order constants were fitted to the forces in small, randomly shaken supercells, in r²SCAN and in PBEsol. HSE06 has no fit of its own. It takes r²SCAN's, with the third order multiplied by 1.03, the ratio of the two methods' cubic forces in one shaken supercell.", "The conductivity is the lattice's alone, with three-phonon, four-phonon and natural isotope scattering, and is a mean over directions unless one is named. Relaxation times were summed over a mesh of 2,197 wavevectors, except in the three lowest branches, which our own script summed over 6,000 distinct ones that crowd towards Γ. There the three- and four-phonon rates are interpolated, with the three-phonon ones near Γ calculated on meshes two and four times as fine. For longer waves than were calculated, both are taken to fall as the square of the frequency. What the full solution of the Boltzmann equation adds to the relaxation times' result was taken from a mesh of 125 wavevectors, and the tunnelling between branches was added."], "known_error": "This method missed our pass mark against measurements at 300 K. For 11 impurities that give few free carriers, r²SCAN's added thermal resistivity is typically off by a factor of 1.6, either way, where the mark was 1.5. The worst three are off by 2.5 to 3, and the conductivity itself typically by 22%. Of 21 pairs of their samples that differ clearly, 15 are in the right order. A twelfth impurity gave no result. No oxide is in that check. It's much worse for dopants that give free carriers. For five in Si, 3C-SiC and GaN, the measured added resistivity is typically four times r²SCAN's, and can be far more, probably because the carriers' own scattering is left out. So these values aren't those of a crystal with that many free carriers. The change in the force constants is cut off beyond the nearest atoms, in every method alike. Against r²SCAN's own forces for a frozen sound wave, on ten dopants, that put the bonds' part of the scattering off by about 10% in the middle of the acoustic band, and by a typical factor of 1.5 (2.7 at worst) at the lowest frequencies tested, either way. Against published calculations of 12 defects, r²SCAN's added resistivity is within 40% for nine. For three shallow dopants it's about two to four times smaller than theirs, which we haven't explained."}, "results": {"r²SCAN": {"mean_conductivity_at_300_K_without_free_carriers_W_per_m_K": {"pure": 10.9, "1e17 per cm³": 10.9, "1e18 per cm³": 10.8, "1e19 per cm³": 10.6, "1e20 per cm³": 9.17, "1e21 per cm³": 5.34}, "defects_per_cm3_that_lower_it_by": {"a tenth": 5.6e+19, "half": 9.5e+20}, "with_1e20_defects_per_cm3": {"fall_at_300_K_percent": 16, "added_thermal_resistivity_at_300_K_m_K_per_kW": 17, "other_conductivities_W_per_m_K": {"along a, at 300 K": {"pure": 10.6, "with_defects": 8.99}, "along b, at 300 K": {"pure": 12.6, "with_defects": 10.5}, "across a and b, at 300 K": {"pure": 9.39, "with_defects": 7.97}, "at 200 K": {"pure": 17.6, "with_defects": 13.3}, "at 400 K": {"pure": 8.03, "with_defects": 7.13}, "at 600 K": {"pure": 5.47, "with_defects": 5.1}, "with boundaries that limit free paths to 20 nm, at 300 K": {"pure": 5.2, "with_defects": 4.52}, "with boundaries that limit free paths to 100 nm, at 300 K": {"pure": 7.6, "with_defects": 6.35}, "with boundaries that limit free paths to 1000 nm, at 300 K": {"pure": 9.68, "with_defects": 8.05}}, "below_which_half_of_the_heat_is_carried_by_relaxation_times_at_300_K": {"frequency_THz": {"pure": 2.9}, "free_path_nm": {"pure": 27}}, "mean_scattering_rates_of_phonons_at_300_K_per_ns": {"1.5 THz": {"by_the_defects": 2.7, "in_the_pure_crystal": 55}, "2 THz": {"by_the_defects": 8.7, "in_the_pure_crystal": 85}, "3 THz": {"by_the_defects": 70, "in_the_pure_crystal": 170}, "4 THz": {"by_the_defects": 120, "in_the_pure_crystal": 270}, "6 THz": {"by_the_defects": 130, "in_the_pure_crystal": 480}, "8 THz": {"by_the_defects": 150, "in_the_pure_crystal": 680}}}, "lowest_resonance": {"frequency_THz": 8.2}, "the_neighbours_of_the_empty_site": [{"to": "1 O", "distance_Å": 2.19}, {"to": "2 Zr", "distance_Å": 2.29}, {"to": "1 Zr", "distance_Å": 2.33}, {"to": "1 O", "distance_Å": 2.43}, {"to": "1 O", "distance_Å": 2.53}], "O's_neighbours_in_the_pure_crystal": [{"to": "1 Zr", "distance_Å": 2.06, "stretching_constant_eV_per_Å2": 6.4}, {"to": "1 Zr", "distance_Å": 2.07, "stretching_constant_eV_per_Å2": 5.7}, {"to": "1 Zr", "distance_Å": 2.16, "stretching_constant_eV_per_Å2": 3.1}, {"to": "1 O", "distance_Å": 2.55, "stretching_constant_eV_per_Å2": 4.5}, {"to": "1 O", "distance_Å": 2.59, "stretching_constant_eV_per_Å2": 4.3}]}, "HSE06": {"mean_conductivity_at_300_K_without_free_carriers_W_per_m_K": {"pure": 10.7, "1e17 per cm³": 10.7, "1e18 per cm³": 10.7, "1e19 per cm³": 10.5, "1e20 per cm³": 9.07, "1e21 per cm³": 5.38}, "defects_per_cm3_that_lower_it_by": {"a tenth": 5.8e+19, "half": "over 1e21"}, "with_1e20_defects_per_cm3": {"fall_at_300_K_percent": 15, "added_thermal_resistivity_at_300_K_m_K_per_kW": 17, "other_conductivities_W_per_m_K": {"along a, at 300 K": {"pure": 10.7, "with_defects": 9.09}, "along b, at 300 K": {"pure": 12.0, "with_defects": 10.1}, "across a and b, at 300 K": {"pure": 9.44, "with_defects": 8.05}, "at 200 K": {"pure": 17.5, "with_defects": 13.3}, "at 400 K": {"pure": 7.95, "with_defects": 7.08}, "at 600 K": {"pure": 5.42, "with_defects": 5.06}, "with boundaries that limit free paths to 20 nm, at 300 K": {"pure": 5.15, "with_defects": 4.48}, "with boundaries that limit free paths to 100 nm, at 300 K": {"pure": 7.5, "with_defects": 6.28}, "with boundaries that limit free paths to 1000 nm, at 300 K": {"pure": 9.53, "with_defects": 7.96}}, "below_which_half_of_the_heat_is_carried_by_relaxation_times_at_300_K": {"frequency_THz": {"pure": 2.9}, "free_path_nm": {"pure": 27}}, "mean_scattering_rates_of_phonons_at_300_K_per_ns": {"1.5 THz": {"by_the_defects": 2.4, "in_the_pure_crystal": 54}, "2 THz": {"by_the_defects": 8.1, "in_the_pure_crystal": 86}, "3 THz": {"by_the_defects": 68, "in_the_pure_crystal": 170}, "4 THz": {"by_the_defects": 120, "in_the_pure_crystal": 280}, "6 THz": {"by_the_defects": 140, "in_the_pure_crystal": 490}, "8 THz": {"by_the_defects": 150, "in_the_pure_crystal": 690}}}, "lowest_resonance": {"frequency_THz": 8.3}, "the_neighbours_of_the_empty_site": [{"to": "1 O", "distance_Å": 2.17}, {"to": "2 Zr", "distance_Å": 2.29}, {"to": "1 Zr", "distance_Å": 2.31}, {"to": "1 O", "distance_Å": 2.38}, {"to": "1 O", "distance_Å": 2.47}], "O's_neighbours_in_the_pure_crystal": [{"to": "1 Zr", "distance_Å": 2.05, "stretching_constant_eV_per_Å2": 6.2}, {"to": "1 Zr", "distance_Å": 2.06, "stretching_constant_eV_per_Å2": 5.4}, {"to": "1 Zr", "distance_Å": 2.15, "stretching_constant_eV_per_Å2": 3.3}, {"to": "1 O", "distance_Å": 2.54, "stretching_constant_eV_per_Å2": 4.7}, {"to": "1 O", "distance_Å": 2.57, "stretching_constant_eV_per_Å2": 4.8}]}, "PBEsol": {"mean_conductivity_at_300_K_without_free_carriers_W_per_m_K": {"pure": 10.8, "1e17 per cm³": 10.8, "1e18 per cm³": 10.8, "1e19 per cm³": 10.6, "1e20 per cm³": 9.22, "1e21 per cm³": 5.45}, "defects_per_cm3_that_lower_it_by": {"a tenth": 6e+19, "half": "over 1e21"}, "with_1e20_defects_per_cm3": {"fall_at_300_K_percent": 15, "added_thermal_resistivity_at_300_K_m_K_per_kW": 16, "other_conductivities_W_per_m_K": {"along a, at 300 K": {"pure": 10.4, "with_defects": 8.92}, "along b, at 300 K": {"pure": 12.8, "with_defects": 10.8}, "across a and b, at 300 K": {"pure": 9.34, "with_defects": 7.98}, "at 200 K": {"pure": 17.9, "with_defects": 13.7}, "at 400 K": {"pure": 7.98, "with_defects": 7.13}, "at 600 K": {"pure": 5.42, "with_defects": 5.07}, "with boundaries that limit free paths to 20 nm, at 300 K": {"pure": 5.16, "with_defects": 4.5}, "with boundaries that limit free paths to 100 nm, at 300 K": {"pure": 7.55, "with_defects": 6.35}, "with boundaries that limit free paths to 1000 nm, at 300 K": {"pure": 9.64, "with_defects": 8.08}}, "below_which_half_of_the_heat_is_carried_by_relaxation_times_at_300_K": {"frequency_THz": {"pure": 2.8}, "free_path_nm": {"pure": 28}}, "mean_scattering_rates_of_phonons_at_300_K_per_ns": {"1.5 THz": {"by_the_defects": 2.6, "in_the_pure_crystal": 55}, "2 THz": {"by_the_defects": 8.6, "in_the_pure_crystal": 86}, "3 THz": {"by_the_defects": 67, "in_the_pure_crystal": 170}, "4 THz": {"by_the_defects": 110, "in_the_pure_crystal": 270}, "6 THz": {"by_the_defects": 130, "in_the_pure_crystal": 480}, "8 THz": {"by_the_defects": 150, "in_the_pure_crystal": 710}}}, "lowest_resonance": {"frequency_THz": 7.4}, "the_neighbours_of_the_empty_site": [{"to": "1 O", "distance_Å": 2.19}, {"to": "2 Zr", "distance_Å": 2.29}, {"to": "1 Zr", "distance_Å": 2.32}, {"to": "1 O", "distance_Å": 2.4}, {"to": "1 O", "distance_Å": 2.47}], "O's_neighbours_in_the_pure_crystal": [{"to": "1 Zr", "distance_Å": 2.05, "stretching_constant_eV_per_Å2": 6.1}, {"to": "1 Zr", "distance_Å": 2.06, "stretching_constant_eV_per_Å2": 5.7}, {"to": "1 Zr", "distance_Å": 2.15, "stretching_constant_eV_per_Å2": 3.3}, {"to": "1 O", "distance_Å": 2.54, "stretching_constant_eV_per_Å2": 4.3}, {"to": "1 O", "distance_Å": 2.58, "stretching_constant_eV_per_Å2": 4.3}]}}, "agreement": "At 300 K, 1e20 of these defects per cm³ lower the mean conductivity by 16% in r²SCAN, 15% in HSE06 and 15% in PBEsol. So the methods agree closely on the added resistivity, whose largest value is 1.05 times the smallest. The lowest resonance is at 8.2 THz in r²SCAN, 8.3 THz in HSE06 and 7.4 THz in PBEsol.", "structure": {"host": {"cell_in_Å": {"r²SCAN": {"a": 5.153, "b": 5.229, "c": 5.327, "β": 99.356}, "HSE06": {"a": 5.146, "b": 5.204, "c": 5.318, "β": 99.431}, "PBEsol": {"a": 5.128, "b": 5.215, "c": 5.293, "β": 99.557}}, "sites_in_r²SCAN": [["Zr", "4e", 0.2237, 0.0419, 0.2903], ["O", "4e", 0.0506, 0.7425, 0.5215], ["O", "4e", 0.4302, 0.1654, 0.6567]], "starting_structure": "a measured one from the Crystallography Open Database"}, "nearby_atoms_in_r²SCAN_in_Å_from_the_empty_site_with_x_along_a_and_y_in_the_plane_of_a_and_b": [["O", -1.98, 0.45, -0.81], ["Zr", -1.3, 1.7, 0.8], ["Zr", 1.95, -1.17, 0.32], ["Zr", -0.78, -0.75, -2.06], ["O", 0.96, -1.65, -1.5], ["O", -0.34, 0.7, 2.41], ["O", 0.58, 2.48, 0.87], ["O", 0.52, -2.45, 1.03], ["O", 0.41, 0.85, -2.56], ["O", -1.8, -2.21, -0.73], ["O", 2.42, 0.36, 1.68], ["O", 2.81, 0.45, -0.92], ["O", -2.79, 0.42, 1.72]]}, "notes": {"on all the methods": ["These values are for this defect alone, spread at random, with no clusters or precipitates. The higher concentrations may be far more than the crystal can dissolve.", "A charged defect comes with free carriers or with other defects that balance its charge, and their own scattering is left out, as is any heat that carriers conduct. For a shallow dopant, the free carriers can scatter more than the dopant does.", "The charge's pull on the ions is included only within the supercell. In 16 tests in r²SCAN, carrying it on to 11 Å by Coulomb's law typically raised the added resistivity by about 10% (from −4 to +21%), so it's probably a little low here, unless other charges screen that pull. The rates at the lowest frequencies typically rose by half, and at most nearly threefold, while some others fell. In 56 more tests it moved the lowest resonance by over 10% in about a tenth, and at most by a factor of two.", "Spin–orbit coupling is left out.", "In r²SCAN, the added resistivity at 1e20 per cm³ changes by 1.2% without the finest mesh of wavevectors, by relaxation times, and by 3.1% if the second neighbours' own force constants come from the strain alone.", "One of the pure crystal's shear moduli can be found from its long waves in two ways, which elasticity requires to agree. As speeds of sound, they differ by 9% in r²SCAN, probably from errors in the supercell's most distant force constants. ", "The fit of r²SCAN's third-order constants leaves 11% of the cubic forces unexplained, against 3 to 6% in most of our crystals, so the pure crystal's scattering is less sure.", "The pure crystal's own force constants and scattering rates were calculated once beforehand, in 842 core-hours, which the runs below leave out.", "VASP prints its BRMIX warning once in a charged cell's first, rough run, since that starts from neutral atoms' density. That one is harmless."]}, "run_times": ["r²SCAN relaxation in VASP, 4 runs (71 atoms): 134 to 1,611 s each on 16 vCPUs (AMD EPYC, Intel Xeon).", "r²SCAN force constants in VASP, 4 runs (71 atoms): 2,300 to 2,808 s each on 16 vCPUs (AMD EPYC, Intel Xeon).", "the change in the force constants, and the supercell's stability, 4 runs: 1 to 2 s each on 4 vCPUs (AMD EPYC, Intel Xeon).", "r²SCAN relaxation in VASP, 2 runs (143 atoms): 664 to 1,546 s each on 32 vCPUs (AMD EPYC).", "r²SCAN force constants in VASP, 8 runs (143 atoms): 1,126 to 1,910 s each on 32 vCPUs (AMD EPYC, Intel Xeon).", "the change in the force constants, matched between the supercells, 3 runs: 1 to 2 s each on 4 vCPUs (Intel Xeon).", "the T-matrix, and the Boltzmann equation in phono3py, 3 runs: 163 to 188 s each on 16 vCPUs (AMD EPYC).", "the scattering's phase shifts, for any resonances, 3 runs: 59 to 64 s each on 16 vCPUs (Intel Xeon).", "HSE06 relaxation in VASP (71 atoms): 1,266 s on 32 vCPUs (AMD EPYC).", "HSE06 force constants in VASP, 4 runs (71 atoms): 2,620 to 3,128 s each on 32 vCPUs (AMD EPYC, Intel Xeon).", "PBEsol relaxation in VASP (71 atoms): 175 s on 16 vCPUs (AMD EPYC).", "PBEsol force constants in VASP, 2 runs (71 atoms): 243 to 2,007 s each on 16 vCPUs (AMD EPYC, Intel Xeon)."]}